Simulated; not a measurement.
{"formula": "MgCu", "space_group": "Pm-3m", "property": "plasma frequency and Fermi velocity", "method": {"name": "r²SCAN", "program": "The DFT code and BoltzTraP2 26.3.1", "known_error": "In our tests on 28 metals, its plasma frequencies missed the measured ones by 13% in the median and were mostly too high, most of all in the magnets Fe and FeSn, at 1.7 and 2.6 times the measured."}, "notes": ["BoltzTraP2 interpolated the bands from 231 irreducible k-points. The sums over the Fermi surface are at 300 K, without spin–orbit coupling. The plasma frequency is Drude's, unscreened. All electrons are taken to have one mean free path λ, which isn't calculated. Correlations that make electrons heavier are left out."], "caution": "The crystal's structure or ground state is in some doubt; see the notes after the results.", "values": {"plasma_frequency_eV": 8.69, "rms_fermi_velocity_1e5_m_per_s": 12.5, "resistivity_times_mean_free_path_1e-16_ohm_m2": 8.29}, "structure": {"cell": {"a": 3.119}, "sites": [["Mg", "1a", 0, 0, 0], ["Cu", "1b", 0.5, 0.5, 0.5]], "relaxed_in": "r²SCAN", "starting_structure": "a calculated one from the Materials Project"}, "ground_state": {"method": "r²SCAN", "program": "dft", "energy_above_hull_meV_per_atom": 50, "magnetic_order": "none"}, "notes_on_the_results": {"notes": ["On their own k-mesh, these sums have 0.28 states per eV and atom at the Fermi level.", "The remaining notes are on the crystal's structure and ground state.", "Learned potentials relaxed some other structures of this formula and put them higher, and DFT didn't calculate them, so one may still be lower."]}, "run_times": {"this_property": ["r²SCAN single point with band energies, 3 runs (2 atoms, 1,458 k-points): from 6 s (bands at 110 k-points) to 8 s (bands at 320 k-points) on 4 vCPUs (Intel Xeon), summing to 21 s.", "BoltzTraP2, band interpolation and Boltzmann transport, 2 runs (2 atoms, 3 bands): 6 s (110 irreducible k-points) and 7 s (231 irreducible k-points) on 4 vCPUs (AMD EPYC).", "Together these used 2.3 vCPU-minutes."]}}